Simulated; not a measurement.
{"formula": "Nb6VRh", "space_group": "I4/mmm", "property": "Bader charges", "method": {"name": "r²SCAN, with Bader's analysis of the density", "program": "our DFT code", "known_error": "In our tests on over 100 crystals, our DFT code's and VASP's mean charges of an element differed by 0.01 e in the median, and by about 0.3 e at most, in perchlorates, where our DFT code's match a calculation with all the electrons."}, "notes": ["Sites are numbered by element in the order of the structure's list, and are given only where an element's atoms differ by 0.05 e or more.", "A Bader charge is not an oxidation state: in a salt it's usually smaller, and in an alloy it also counts how the atoms share the space.", "Our own script averages the atoms' charges, and gives any maximum of the density on a bond between two like atoms of a non-metal or metalloid to those atoms.", "Electrons between the atoms, as in an electride, count as an atom's unless the density has a maximum there."], "caution": "The crystal's structure or ground state is in some doubt; see the notes after the results.", "structure": {"cell": {"a": 4.577, "c": 12.889}, "sites": [["Nb", "4e", 0, 0, 0.2456], ["Nb", "8g", 0, 0.5, 0.1225], ["V", "2a", 0, 0, 0], ["Rh", "2b", 0, 0, 0.5]], "relaxed_in": "r²SCAN", "starting_structure": "a calculated one from the Alexandria database"}, "values": {"mean_charges_e": {"Nb": 0.21, "V": 0.32, "Rh": -1.58}, "charges_of_unlike_sites_e": {"Nb1": 0.0, "Nb2": 0.32}, "mean_basin_volumes_Å3": {"Nb": 16.8, "V": 13.2, "Rh": 20.9}}, "ground_state": {"method": "r²SCAN", "program": "our DFT code", "energy_above_hull_meV_per_atom": 47, "magnetic_order": "antiferromagnetic", "kind_of_order_is_decided_in_this_method": false}, "notes_on_the_results": {"notes": ["The remaining notes are on the crystal's structure and ground state.", "The magnetic order is undecided, since the lowest states are too close to rank with confidence. Only some starts reach its moments, and DFT often gives such a metal moments that the real one lacks, so this one's may not be real."]}, "run_times": {"this_property": ["Our DFT code, r²SCAN single point with Bader charges (16 atoms, 400 k-points, spin-polarised): 51 s on 16 vCPUs (AMD EPYC)."]}}